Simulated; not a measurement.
{"formula": "WMoSe4", "space_group": "P-6m2", "property": "spin–orbit splittings at the band edges", "method": {"name": "r²SCAN with spin–orbit coupling", "program": "dft", "known_error": "In our tests on 11 semiconductors with no atom heavier than tellurium, r²SCAN's split-off energies were typically 5% under the measured ones (in Carrier and Wei, arXiv:cond-mat/0403409), while its gaps are usually too narrow, and its spin splittings have had only one test against measurement (Sakano et al., arXiv:1205.3005)."}, "notes": ["The bands, and so the gap, were made self-consistent with spin–orbit coupling, with no atom moved.", "Coordinates of k are in the reciprocal axes of the conventional cell."], "caution": "The crystal's structure or ground state is in some doubt; see the notes after the results.", "values": {"r²SCAN_gap_without_the_coupling_eV": 1.05, "r²SCAN_gap_with_the_coupling_eV": 0.98, "valence_top_at": "Γ", "conduction_bottom_at": "near k = (0.19, 0.19, 0)", "valence_spin_splitting_meV": 0, "valence_spin_splitting_coefficient_α_eV_Å": "under 0.05", "conduction_spin_splitting_meV": 76}, "measured": ["Measured on Mo0.5W0.5Se2 (monolayer, P63/mmc): optical gap 1.65 eV (monolayer, 12 K, photoluminescence)."], "structure": {"cell": {"a": 3.305, "c": 13.125}, "sites": [["W", "1a", 0, 0, 0], ["Mo", "1d", "1/3", "2/3", 0.5], ["Se", "2h", "1/3", "2/3", 0.1267], ["Se", "2i", "2/3", "1/3", 0.3737]], "relaxed_in": "r²SCAN+rVV10", "starting_structure": "a calculated one from the Open Quantum Materials Database"}, "ground_state": {"method": "r²SCAN+rVV10", "program": "dft", "energy_above_hull_meV_per_atom": 3, "magnetic_order": "none"}, "notes_on_the_results": {"notes": ["Without the coupling, neither edge is a threefold level that lies clear of the other bands, so no split-off energy is given.", "Spins at the valence edge: the band's two branches lie within 1 meV of each other. Near Γ they have no splitting that is linear in k, or one with a coefficient under 0.05 eV Å.", "Spins at the conduction edge: the band's two branches lie 76 meV apart, with their spins along [0 0 1]. The edge is a valley away from the k-points at which time reversal makes them meet, so it has no linear coefficient.", "The remaining notes are on the crystal's structure and ground state.", "The crystal's relaxation began in space group Amm2 with 6 atoms in the primitive cell, and ended within 0.03 Å of the higher symmetry of space group P-6m2.", "At its size, the gap in r²SCAN+rVV10 is typically 20 to 40% too narrow, by our tests, and can be under half the real one."]}, "run_times": {"this_property": ["r²SCAN single point, 2 runs (6 atoms): 6 s (96 k-points) and 13 s (363 k-points) on 4 vCPUs (AMD EPYC).", "r²SCAN single point with band energies, 3 runs (6 atoms, 96 k-points): from 12 s (bands at 131 k-points) to 16 s (bands at 56 k-points) on 4 vCPUs (AMD EPYC), summing to 42 s.", "r²SCAN+SOC single point with band energies (6 atoms, 96 k-points, with a search for the band edges over many further k-points): 19 s on 16 vCPUs (AMD EPYC).", "Together these used 9.1 vCPU-minutes."]}}